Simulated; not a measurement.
{"formula": "Na2CeP2", "space_group": "P-3m1", "property": "Bader charges", "method": {"name": "r²SCAN, with Bader's analysis of the density", "program": "our DFT code", "known_error": "In our tests on over 100 crystals, our DFT code's and VASP's mean charges of an element differed by 0.01 e in the median, and by about 0.3 e at most, in perchlorates, where our DFT code's match a calculation with all the electrons."}, "notes": ["A Bader charge is not an oxidation state: in a salt it's usually smaller, and in an alloy it also counts how the atoms share the space.", "Our own script averages the atoms' charges, and gives any maximum of the density on a bond between two like atoms of a non-metal or metalloid to those atoms.", "The remaining notes are on the crystal's structure and ground state.", "r²SCAN leaves the 4f electron of trivalent Ce at the Fermi level, which can make an insulator a metal. A partly filled 4f shell has several states in r²SCAN, and a calculation can end in one that is up to 0.1 eV per atom above the lowest."], "caution": "The crystal's structure or ground state is in some doubt; see the notes after the results.", "structure": {"cell": {"a": 4.362, "c": 7.23}, "sites": [["Na", "2d", "1/3", "2/3", 0.3744], ["Ce", "1a", 0, 0, 0], ["P", "2d", "1/3", "2/3", 0.8016]], "relaxed_in": "r²SCAN", "starting_structure": "a calculated one from the Alexandria database"}, "values": {"mean_charges_e": {"Na": 0.79, "Ce": 1.73, "P": -1.66}, "mean_basin_volumes_Å3": {"Na": 10.2, "Ce": 20.7, "P": 39.0}}, "ground_state": {"method": "r²SCAN", "program": "our DFT code", "energy_above_hull_meV_per_atom": 43, "magnetic_order": "none"}, "notes_on_the_results": {"notes": ["The remaining notes are on the crystal's structure and ground state.", "At its size, the gap in r²SCAN is typically 20 to 40% too narrow, by our tests, and can be under half the real one.", "Its Ce comes out tetravalent, with no moment, which is doubtful in a compound without N, O, F or Cl: in our tests Ce was trivalent in all 30 such compounds that had a gap and a measured structure, though most of their formulas ask for that. So the real crystal, if it exists, may have moments on Ce, and then a narrower gap or none, whatever the method's usual error."]}, "run_times": {"this_property": ["Our DFT code, r²SCAN single point with Bader charges (5 atoms, 375 k-points): 21 s on 4 vCPUs (Intel Xeon)."]}}